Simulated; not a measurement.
{"formula": "C4H6N4O4", "space_group": "P-1", "property": "electric field gradients and quadrupole couplings", "method": {"name": "r²SCAN+rVV10", "program": "dft", "known_error": "In our tests on 74 crystals, 83 quadrupole couplings of various elements lay typically 10% from the measured ones, and within 25% four times in five, though small ones can be far off."}, "notes": ["The gradients are for atoms at rest. Vzz is the tensor's principal value of largest size. A coupling is the size of eQVzz/h, for the isotope's tabulated quadrupole moment Q (Stone, IAEA, INDC(NDS)-0833, 2021). A site's number counts its element's sites in the structure's order.", "Our tests had no ²H, and no ¹⁴N in a molecule. Where water or a CH₃, NH₃ or NH₄ group turns, a measured coupling is an average, and can be far smaller.", "The remaining notes are on the crystal's structure and ground state.", "In a crystal of molecules, the gap in r²SCAN+rVV10 was typically 35 to 45% narrower than by G₀W₀ in our tests."], "caution": "Some of these results are doubtful; see the notes after them.", "structure": {"cell": {"a": 6.184, "b": 6.67, "c": 9.141, "alpha": 72.89, "beta": 72.64, "gamma": 71.87}, "sites": [["C", "2i", 0.2301, 0.1251, 0.0637], ["C", "2i", 0.2352, 0.013, 0.2136], ["C", "2i", 0.2514, 0.1227, 0.3193], ["C", "2i", 0.2545, 0.4497, 0.1133], ["H", "2i", 0.2182, 0.0531, 0.9756], ["H", "2i", 0.2272, 0.8462, 0.2504], ["H", "2i", 0.2468, 0.4161, 0.9005], ["H", "2i", 0.2504, 0.8747, 0.5097], ["H", "2i", 0.2578, 0.1195, 0.5422], ["H", "2i", 0.2708, 0.4159, 0.341], ["O", "2i", 0.2447, 0.568, 0.4829], ["O", "2i", 0.2615, 0.5919, 0.7097], ["O", "2i", 0.2581, 0.2838, 0.6769], ["O", "2i", 0.2581, 0.6401, 0.0709], ["N", "2i", 0.2397, 0.3344, 0.016], ["N", "2i", 0.2555, 0.4791, 0.6234], ["N", "2i", 0.2546, 0.0326, 0.4679], ["N", "2i", 0.2627, 0.3327, 0.2647]], "relaxed_in": "r²SCAN+rVV10", "starting_structure": "a measured one from the Crystallography Open Database"}, "values": {"sites": {"C1": {"Vzz_1e21_V_per_m2": -3.8, "asymmetry": 0.95}, "C2": {"Vzz_1e21_V_per_m2": -1.28, "asymmetry": 0.48}, "C3": {"Vzz_1e21_V_per_m2": 3.12, "asymmetry": 0.98}, "C4": {"Vzz_1e21_V_per_m2": 2.15, "asymmetry": 0.89}, "H1": {"Vzz_1e21_V_per_m2": 2.79, "asymmetry": 0.04, "isotope": "2H", "quadrupole_coupling_size_MHz": 0.193, "highest_NQR_line_MHz": 0.147}, "H2": {"Vzz_1e21_V_per_m2": 2.93, "asymmetry": 0.08, "isotope": "2H", "quadrupole_coupling_size_MHz": 0.202, "highest_NQR_line_MHz": 0.156}, "H3": {"Vzz_1e21_V_per_m2": 2.7, "asymmetry": 0.18, "isotope": "2H", "quadrupole_coupling_size_MHz": 0.187, "highest_NQR_line_MHz": 0.148}, "H4": {"Vzz_1e21_V_per_m2": 3.34, "asymmetry": 0.14, "isotope": "2H", "quadrupole_coupling_size_MHz": 0.231, "highest_NQR_line_MHz": 0.181}, "H5": {"Vzz_1e21_V_per_m2": 3.0, "asymmetry": 0.2, "isotope": "2H", "quadrupole_coupling_size_MHz": 0.207, "highest_NQR_line_MHz": 0.166}, "H6": {"Vzz_1e21_V_per_m2": 2.71, "asymmetry": 0.22, "isotope": "2H", "quadrupole_coupling_size_MHz": 0.187, "highest_NQR_line_MHz": 0.151}, "O1": {"Vzz_1e21_V_per_m2": 21.6, "asymmetry": 0.73, "isotope": "17O", "quadrupole_coupling_size_MHz": 13.4, "highest_NQR_line_MHz": 3.71}, "O2": {"Vzz_1e21_V_per_m2": 21.4, "asymmetry": 0.75, "isotope": "17O", "quadrupole_coupling_size_MHz": 13.2, "highest_NQR_line_MHz": 3.65}, "O3": {"Vzz_1e21_V_per_m2": 21.2, "asymmetry": 0.85, "isotope": "17O", "quadrupole_coupling_size_MHz": 13.1, "highest_NQR_line_MHz": 3.56}, "O4": {"Vzz_1e21_V_per_m2": -13.6, "asymmetry": 0.45, "isotope": "17O", "quadrupole_coupling_size_MHz": 8.43, "highest_NQR_line_MHz": 2.44}, "N1": {"Vzz_1e21_V_per_m2": -5.29, "asymmetry": 0.61, "Vzz_axis": "at 90° to the line to its nearest atom, an H", "isotope": "14N", "quadrupole_coupling_size_MHz": 2.61, "highest_NQR_line_MHz": 2.36}, "N2": {"Vzz_1e21_V_per_m2": 0.27, "asymmetry": 0.78, "Vzz_axis": "towards a neighbouring O", "isotope": "14N", "quadrupole_coupling_size_MHz": 0.132, "highest_NQR_line_MHz": 0.125}, "N3": {"Vzz_1e21_V_per_m2": -6.32, "asymmetry": 0.45, "Vzz_axis": "at 89° to the line to its nearest atom, an H", "isotope": "14N", "quadrupole_coupling_size_MHz": 3.13, "highest_NQR_line_MHz": 2.69}, "N4": {"Vzz_1e21_V_per_m2": -6.3, "asymmetry": 0.48, "Vzz_axis": "at 89° to the line to its nearest atom, an H", "isotope": "14N", "quadrupole_coupling_size_MHz": 3.11, "highest_NQR_line_MHz": 2.71}}}, "ground_state": {"method": "r²SCAN+rVV10", "program": "dft", "energy_above_hull_meV_per_atom": 304, "magnetic_order": "none"}, "notes_on_the_results": {"notes": ["By Löwdin's projections, N1's p orbital along the axis of Vzz holds 1.52 electrons, and the two across it 1.25 each on average; N3's p orbital along the axis of Vzz holds 1.60 electrons, and the two across it 1.30 each on average; N4's p orbital along the axis of Vzz holds 1.55 electrons, and the two across it 1.25 each on average. These counts move charge from anions to cations, so they compare only between sites with like neighbours, and to about 0.03 electron. In our tests such counts followed large changes of a gradient, but not always those of about 10%.", "Where the asymmetry is near 1, Vzz's sign and axis say little.", "The remaining notes are on the crystal's structure and ground state.", "Its volume ends 7% smaller than in the measured structure from which it began. The calculation leaves out thermal and zero-point expansion.", "Another structure of this formula, in space group R-3, made of separate C₂HO₄ and C₂H₅N₄ groups, lies 167 meV per atom below the crystal."]}, "run_times": {"this_property": ["r²SCAN+rVV10 single point with electric field gradients (36 atoms, 120 k-points): 27 s on 16 vCPUs (Intel Xeon).", "r²SCAN+rVV10 single point (36 atoms, 120 k-points): 70 s on 16 vCPUs (Intel Xeon).", "Together these used 26 vCPU-minutes."]}}